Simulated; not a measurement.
{"formula": "FeAu3O6", "space_group": "C2/m", "property": "lattice thermal conductivity", "of": {"temperature_K": 300}, "method": {"name": "the phonons' Boltzmann equation with three-phonon, four-phonon and isotope scattering but none by spins, and wave-like tunnelling between branches, on forces from r²SCAN+U", "program": "The DFT code, phono3py 4.13 and FourPhonon 1.3, with our own scripts for the force constants", "known_error": "In our test of r²SCAN near 300 K on 44 crystals that are bonded in three dimensions, it lay typically 13% above single crystals' measured values and 50% above polycrystals', and one in ten was off by a factor of 2. None of those was a metal or a magnet, or held hydrogen."}, "notes": ["The conductivity is a mean over directions, for the perfect lattice as it is at 0 K, whether or not that survives to this temperature.", "The force constants were fitted to the forces in 70 randomly displaced supercells, with Born charges found by perturbation theory with PBEsol+U, on the crystal as relaxed in that, with a U of 3.5 eV on Fe.", "The forces are those of the antiferromagnetic state that was calculated, at 0 K. Heat that the spins carry is left out, and so is their scattering of phonons. That scattering would lower the lattice's part, above all where the spins are disordered. In our test at 300 K, MnF₂, MnO and MnTe, and NiO and Fe₂O₃ with a U, came out at 0.7 to 1.4 times their measured conductivities, but Cr₂O₃ at 3.4 times.", "The strongest bonds set the cubic forces' share, which says little of a loosely held atom.", "The carriers' medians are weighted by the heat that each mode carries, and that of the free path needn't be the product of the other two. These medians follow whichever modes still carry the heat, so more scattering can raise them.", "The carriers' speed along a direction is only its part that way, and the figures that name no direction are of the mean.", "Branches are counted from the lowest at each wavevector.", "The phonons' mesh has 990 wavevectors, and a listed mode's share of the heat is that of all its equivalent wavevectors together. The modes nearest Γ also stand for the longer waves that the mesh misses, so their shares, and those of the lowest frequencies, depend on the mesh.", "Tunnelling between branches is in the conductivity, and is left out of the shares of the heat and of the medians.", "The grains' walls are taken to scatter every phonon. The values by axis within one grain include tunnelling.", "The crystal is taken as perfectly ordered, and any mixing of its elements on one kind of site, as in a solid solution, would usually lower the conductivity, and greatly if their masses differ widely.", "An element's sites are numbered in the order in which the structure lists them.", "The heat capacity and the diffusivity too are the vibrations' alone.", "Wavevectors q are in the reciprocal axes of the conventional cell.", "The values leave out spin–orbit coupling.", "The remaining notes are on the crystal's structure and ground state.", "In our tests on oxides, the gap in r²SCAN with a U missed measured ones by 0.5 eV on average, and was about as often too wide as too narrow.", "r²SCAN+U can choose the wrong magnetic order, or give one to a crystal that really has none."], "structure": {"cell": {"a": 9.36, "b": 6.309, "c": 4.382, "beta": 90.78}, "sites": [["Fe", "2a", 0, 0, 0], ["Au", "2b", 0, 0.5, 0], ["Au", "4f", 0.25, 0.25, 0.5], ["O", "4i", 0.1721, 0, 0.7172], ["O", "8j", 0.0837, 0.2486, 0.217]], "relaxed_in": "r²SCAN+U (U = 2.5 eV on Fe)", "starting_structure": "a guess, made by putting other elements into another crystal's structure, and relaxing or resizing it with learned potentials"}, "values": {"conductivity_W_per_m_K": 17, "conductivity_by_axis_W_per_m_K": {"a": 18, "b": 20, "c": 14}, "principal_conductivities_W_per_m_K": [5.9, 20, 26], "isotopically_pure_conductivity_W_per_m_K": 17, "conductivity_in_100_nm_grains_W_per_m_K": 10, "conductivity_by_axis_within_one_100_nm_grain_W_per_m_K": {"a": 9.9, "b": 12, "c": 8.6}, "frequency_below_which_heat_is_carried_in_100_nm_grains_cm-1": {"50%": 85, "90%": 174}, "percent_of_heat_by_the_lowest_three_branches_in_100_nm_grains": 57, "lattice_thermal_diffusivity_mm2_per_s": 7.1, "isochoric_heat_capacity_MJ_per_m3_K": 2.43, "heat_carriers": {"median_free_path_nm": 55, "median_speed_km_per_s": 2.7, "median_lifetime_ps": 19, "percent_of_heat_capacity_that_carries_half_the_heat": 2.6}, "heat_carriers_along_the_best_direction": {"median_speed_km_per_s": 2.5, "median_lifetime_ps": 20, "percent_of_heat_capacity_that_carries_half_the_heat": 1.2}, "heat_carriers_along_the_worst_direction": {"median_speed_km_per_s": 1.3, "median_lifetime_ps": 17, "percent_of_heat_capacity_that_carries_half_the_heat": 1.2}, "frequency_below_which_heat_is_carried_cm-1": {"50%": 67, "90%": 147}, "percent_of_heat_by_frequency_cm-1": {"0 to 20": 7, "20 to 40": 18, "40 to 60": 17, "60 to 80": 18, "80 to 100": 13, "100 to 120": 9, "120 to 140": 6, "140 to 160": 5, "160 to 180": 2, "180 to 200": 2, "over 200": 4}, "percent_of_heat_by_branch": {"1": 22, "2": 27, "3": 20, "4": 8, "5": 4, "6": 6, "7 to 30": 13}, "modes_that_carry_the_most_heat": [{"branch": 3, "at": "q = (1/5, 0, 0)", "equivalent_wavevectors": 2, "frequency_cm-1": 36, "speed_km_per_s": 6.2, "lifetime_ps": 81, "percent_of_heat": 2.4}, {"branch": 2, "at": "q = (0, 1/9, 0)", "equivalent_wavevectors": 2, "frequency_cm-1": 17, "speed_km_per_s": 2.8, "lifetime_ps": 510, "percent_of_heat": 2.4}, {"branch": 1, "at": "q = (1/5, 0, 0)", "equivalent_wavevectors": 2, "frequency_cm-1": 19, "speed_km_per_s": 2.8, "lifetime_ps": 280, "percent_of_heat": 1.7}, {"branch": 3, "at": "q = (1/5, 1/9, 0)", "equivalent_wavevectors": 4, "frequency_cm-1": 46, "speed_km_per_s": 5.2, "lifetime_ps": 47, "percent_of_heat": 1.6}, {"branch": 3, "at": "q = (0, 0, 1/11)", "equivalent_wavevectors": 2, "frequency_cm-1": 30, "speed_km_per_s": 6.1, "lifetime_ps": 48, "percent_of_heat": 1.4}, {"branch": 3, "at": "q = (0, 1/9, 0)", "equivalent_wavevectors": 2, "frequency_cm-1": 31, "speed_km_per_s": 5.3, "lifetime_ps": 82, "percent_of_heat": 1.3}, {"branch": 2, "at": "q = (1/5, 1/9, 1/11)", "equivalent_wavevectors": 4, "frequency_cm-1": 37, "speed_km_per_s": 3.7, "lifetime_ps": 83, "percent_of_heat": 1.2}, {"branch": 2, "at": "q = (1/5, 1/9, 0)", "equivalent_wavevectors": 4, "frequency_cm-1": 29, "speed_km_per_s": 3.6, "lifetime_ps": 67, "percent_of_heat": 1.1}], "heat_capacity_weighted_anharmonic_linewidth_percent_of_frequency": 1.0, "cubic_forces_at_classical_thermal_displacements_percent_of_harmonic": 14, "four_phonon_percent_of_heat_carrying_phonons_scattering": 7, "tunnelling_percent_of_conductivity": 1}, "ground_state": {"method": "r²SCAN+U", "program": "dft", "energy_above_hull_meV_per_atom": 0, "magnetic_order": "antiferromagnetic"}, "notes_on_the_results": {"notes": ["The direction of the lowest principal value lies 39° from c.", "The conductivity would be 8% higher without four-phonon scattering, and 2% lower in the relaxation-time approximation.", "Our own correction for the longest sound waves, which phono3py's mesh samples poorly, gives 8% of the conductivity.", "By the fitted force constants, the lowest optical mode at Γ is 102 cm⁻¹, with 94% of its kinetic energy on Au (71% on Au1 and 23% on Au2); and the lowest mode of the waves that double the cell, at q = (1, 0, 1/2), is 38 cm⁻¹, with 85% of its kinetic energy on Au (52% on Au2 and 33% on Au1) and 12% on O. Under 40 cm⁻¹ the fit can be off by tens of cm⁻¹, and can hide a weak instability. A mode can be low because its atoms are heavy, so these shares needn't show which atom is held most loosely.", "A separate calculation of its harmonic spectrum, by frozen waves, found no imaginary mode at its own wavevectors."]}, "run_times": {"this_property": ["Drawing of randomly displaced supercells: 4 s on 4 vCPUs (Intel Xeon).", "r²SCAN+U single point, 74 runs (spin-polarised): from 19 s (60 atoms, 2×2×2 k-mesh) to 91 s (100 atoms, 12 k-points) on 16 vCPUs, summing to 53 min.", "PBEsol+U single point (20 atoms, 48 k-points, spin-polarised): 20 s on 4 vCPUs (AMD EPYC).", "PBEsol+U single point, 2 runs (20 atoms, spin-polarised): 16 s (144 k-points) and 17 s (192 k-points) on 16 vCPUs (AMD EPYC).", "PBEsol+U relaxation (20 atoms, 75 k-points, spin-polarised, 6 steps): 15 s on 16 vCPUs (AMD EPYC).", "PBEsol+U single point with band energies, 3 runs (20 atoms, 144 k-points, spin-polarised): from 15 s (bands at 15 k-points) to 34 s (bands at 145 k-points) on 16 vCPUs (AMD EPYC), summing to 69 s.", "PBEsol+U DFPT permittivity and Born charges with their ground state (20 atoms, 96 k-points, further k-points of its own for the field's response, spin-polarised): 2.8 min on 16 vCPUs (AMD EPYC).", "phono3py and FourPhonon, phonon Boltzmann transport with three-phonon scattering and randomly sampled four-phonon processes, after a fit of force constants to given forces (10 atoms, 990 three-phonon q-points): 6.0 min on 16 vCPUs (Intel Xeon).", "Together these used 17 vCPU-hours."]}}